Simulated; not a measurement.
{"formula": "Y2Mo3O12", "space_group": "Pbcn", "property": "refractive index and optical absorption", "method": {"name": "r²SCAN by independent particles, moved to HSE06's gap, without excitons, local fields, phonons or spin–orbit coupling", "program": "dft", "known_error": "In our tests on 54 crystals with direct gaps over 1.2 eV, it missed the refractive index measured below the gap by 3% on average, while Abbe numbers were about a quarter too high, and absorption near the edge was often only half the measured."}, "notes": ["The onsets share the error of HSE06's gap. In our tests on 35 oxides of early transition metals to which it gave over 4 eV, HSE06's gap was always wider than the measured one, mostly an edge of absorption, by 1.0 eV on average.", "Coordinates of k are in the reciprocal axes of the conventional cell.", "The remaining notes are on the crystal's structure and ground state.", "A real form can lie above another if it is made at high pressure or temperature. DFT can also misrank two forms, as r²SCAN puts rutile above anatase, and hcp Co above bcc.", "In a wide-gap oxide of Ti, V, Nb, Ta, Mo or W, the gap in r²SCAN is typically 0 to 15% below the measured edge of absorption, by our tests."], "caution": "The crystal's structure or ground state is in some doubt; see the notes after the results.", "structure": {"cell": {"a": 13.981, "b": 10.019, "c": 10.128}, "sites": [["Y", "8d", 0.118, 0.2492, 0.0327], ["Mo", "4c", 0, 0.974, 0.25], ["Mo", "8d", 0.1434, 0.3924, 0.3838], ["O", "8d", 0.0329, 0.3214, 0.4286], ["O", "8d", 0.0606, 0.1273, 0.865], ["O", "8d", 0.0835, 0.0762, 0.1675], ["O", "8d", 0.1395, 0.4338, 0.9111], ["O", "8d", 0.1645, 0.361, 0.215], ["O", "8d", 0.2353, 0.3212, 0.4802]], "relaxed_in": "r²SCAN", "starting_structure": "a calculated one from the Materials Project"}, "values": {"refractive_index_at_long_wavelengths": 1.76, "electronic_permittivity": 3.1, "refractive_index_at_589_nm": 1.8, "refractive_index_at_589_nm_by_polarisation": {"along a": 1.79, "along b": 1.8, "along c": 1.8}, "birefringence_at_long_wavelengths": 0.006, "birefringence_at_589_nm": 0.007, "abbe_number": 29, "onset_of_direct_absorption_at_1_per_μm_eV": 5.57, "onset_above_band_gap_eV": 0.1, "onset_of_direct_absorption_at_10_per_μm_eV": 5.75, "direct_absorption_at_589_nm_per_μm": 0, "efficiency_of_an_ideal_solar_cell_0.5_μm_thick_by_direct_absorption_percent": 0.0}, "measured": ["Measured on Y2(MoO4)3 (phase not stated): refractive index 2.031 (at 589 nm).", "Measured on Y2(MoO4)3 (phase not stated): refractive index 2.03 (at 589 nm, in the basal plane).", "Measured on Y2(MoO4)3 (tetragonal, P-421m): refractive index 2.013 (at 667 nm, along c).", "Measured on Y2(MoO4)3 (tetragonal, P-421m): refractive index 2.043 (at 533 nm, along c)."], "ground_state": {"method": "r²SCAN", "program": "dft", "energy_above_hull_meV_per_atom": 8, "magnetic_order": "none"}, "notes_on_the_results": {"notes": ["Every transition is moved up by 1.06 eV, which makes the least direct gap 5.53 eV, as in HSE06. The band gap in HSE06 is 5.48 eV, and without phonons nothing is absorbed between the two.", "The transition across r²SCAN's least direct gap, at the zone-boundary point k = (0, 0.5, 0), is weak: its Kane energy 2|p|²/m is 0.12 eV, as a mean over polarisations (0.04 along a, 0.07 along b and 0.25 along c). Several states lie at each end, and the Kane energy is summed over those at one end. The first transition at that point whose mean Kane energy is 1 eV or more lies 0.28 eV higher.", "The polarisations' onsets lie close together: their spread, from where one reaches 1 per μm to where all do, is 0.03 eV.", "Up to 13 eV, the mean ε₂, smoothed, has peaks of 6.7 at 6.3 eV, 3.9 at 8.3 eV and 3.7 at 9.5 eV.", "The remaining notes are on the crystal's structure and ground state.", "The crystal lies 8 meV per atom above another structure of this formula, one built by analogy with a form of Sm₂Mo₃O₁₂, in space group C2/c."]}, "run_times": {"this_property": ["HSE06 single point with band energies (68 atoms, 4 k-points, bands at 3 k-points): 71 s on 32 vCPUs (AMD EPYC).", "r²SCAN single point with independent-particle optics, 2 runs (68 atoms, 18 k-points): 82 s (1 k-point for the optics, 239 empty bands) and 26 min (368 empty bands) on 16 vCPUs (AMD EPYC).", "Together these used 8.1 vCPU-hours."]}}